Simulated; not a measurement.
{"formula": "Cu3GaAl2Se6", "space_group": "C2", "property": "surface energy and band edges", "of": {"face": "(0 0 1)", "terminations": ["CuAlSe2, with CuAlSe2 at 1.97 Å and CuAlSe2 at 3.95 Å beneath it as cut", "CuGaSe2, with CuAlSe2 at 1.98 Å and CuGaSe2 at 3.96 Å beneath it as cut"]}, "method": {"name": "r²SCAN on a slab, with HSE06 for the band edges that are marked so", "program": "dft", "known_error": "In our tests on ten faces, ionisation energies were on average 0.4 eV off in HSE06 and 0.8 in r²SCAN, and up to 1.1 and 1.7 too low (MgO), and seven faces' affinities 0.3 and 0.4 eV off on average, and up to 0.9 and 1.2; the surface energy is untested."}, "notes": ["The cut breaks 4.6 Cu–Se (2.41 to 2.42 Å), 2.3 Al–Se (2.40 Å) and 2.3 Ga–Se (2.43 Å) bonds per nm², for the two new faces together.", "The slab's two sides differ, so its energy and stress are their means, and any pair of numbers is in the order of the terminations.", "The slab is bare and stoichiometric. A learned potential (PET-OMat) chose its cut and starting positions, from which r²SCAN relaxed it, with its middle held. A reconstruction may have been missed.", "The remaining notes are on the crystal's structure and ground state.", "r²SCAN puts Cu's and Ag's filled d levels too high, so such a compound's gap is typically 0.6 to 1.1 eV too narrow, and can close."], "values": {"mean_surface_energy_J_per_m2": 0.44, "ionisation_energy_eV": [5.26, 5.16], "electron_affinity_eV": [4.14, 4.04], "ionisation_energy_hse06_eV": [5.91, 5.78], "electron_affinity_hse06_eV": [3.99, 3.86], "mean_tensile_surface_stress_averaged_over_directions_N_per_m": 0.5, "outer_atoms_move_out_from_slab_middle_A": [{"Al": -0.69, "Cu": -0.6, "Se": {"least": -0.01, "greatest": 0.38}}, {"Ga": -0.6, "Se": {"least": 0.01, "greatest": 0.36}, "Cu": -0.57}]}, "structure": {"cell": {"a": 7.919, "b": 11.061, "c": 12.521, "beta": 108.43}, "sites": [["Cu", "2a", 0, 0, 0], ["Cu", "2b", 0, 0.2517, 0.5], ["Cu", "4c", 0.1665, 0.5008, 0.3336], ["Cu", "4c", 0.1666, 0.75, 0.8328], ["Ga", "4c", 0.1668, 0.2505, 0.8337], ["Al", "2a", 0, 0.5005, 0], ["Al", "2b", 0, 0.7507, 0.5], ["Al", "4c", 0.1669, 1.0006, 0.3334], ["Se", "4c", 0.0822, 0.6245, 0.1665], ["Se", "4c", 0.0814, 0.8758, 0.6656], ["Se", "4c", 0.0834, 0.3765, 0.6662], ["Se", "4c", 0.0845, 0.1244, 0.1669], ["Se", "4c", 0.25, 0.3762, 0.0013], ["Se", "4c", 0.2495, 0.626, 0.5011]], "relaxed_in": "r²SCAN", "starting_structure": "a guess, made by putting other elements into another crystal's structure, and relaxing or resizing it with learned potentials", "slab": {"atoms": 48, "thickness_A": 23.8, "surface_cell": {"a": 6.8, "b": 6.8, "gamma": 108.8}}}, "ground_state": {"method": "r²SCAN", "program": "dft", "energy_above_hull_meV_per_atom": 1, "magnetic_order": "none"}, "notes_on_the_results": {"notes": ["Another cut of this face gives 0.45 J/m², as the mean of its two sides."]}, "run_times": {"this_property": ["The learned potential PET-OMat, first guess at the structure, which DFT may not use (24 atoms): 9 s on 4 vCPUs (AMD EPYC).", "The learned potential PET-OMat, screening and relaxations of candidate slabs, 5 runs: from 54 s (at most 128 atoms, 1 face) to 8.3 min (at most 128 atoms, 16 faces) on 16 vCPUs, summing to 12 min.", "r²SCAN single point, 23 runs: from 21 s (72 atoms, 2 k-points, cell with vacuum) to 13 min (144 atoms, 24 k-points, cell with vacuum) on 16 vCPUs (AMD EPYC), summing to 48 min.", "r²SCAN single point, 8 runs (24 atoms): from 16 s (4 k-points, cell with vacuum) to 58 s (30 k-points) on 4 vCPUs (AMD EPYC), summing to 5.0 min.", "r²SCAN relaxation in a fixed cell, 12 runs (cell with vacuum): from 21 s (24 atoms, 9 k-points, 5 steps) to 4.5 min (120 atoms, 6 k-points, 5 steps) on 16 vCPUs (AMD EPYC), summing to 26 min.", "r²SCAN single point with band energies, 7 runs: from 18 s (24 atoms, 45 k-points, bands at 1 k-point) to 8.2 min (120 atoms, 6 k-points, bands at 17 k-points, cell with vacuum) on 16 vCPUs (AMD EPYC), summing to 32 min.", "r²SCAN single point with band energies (24 atoms, 12 k-points, bands at 1 k-point): 24 s on 4 vCPUs (AMD EPYC).", "HSE06 single point with band energies (24 atoms, 45 k-points, bands at 1 k-point): 63 s on 32 vCPUs (AMD EPYC).", "HSE06 single point, 6 runs (cell with vacuum): from 28 s (24 atoms, 4 k-points) to 2.2 min (72 atoms, 2 k-points) on 16 vCPUs (AMD EPYC), summing to 9.1 min.", "Together these used 35 vCPU-hours.", "These runs were for 7 cuts of its faces together."]}}